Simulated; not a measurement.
{"material": "amorphous SiO₂/largely crystalline HfO₂ with an oxide layer of 75% Be and 25% Li", "family": "dipole layers between amorphous silica and largely crystalline hafnia", "design": {"dopant": "Li", "codopant": "Be", "share": 75}, "added_cations_1e14_per_cm2": {"Be": 5.44, "Li": 1.81}, "method": "Learned potentials made this structure. NEP89 quenched the two films, and PET-MAD relaxed them, and then, with every mass set to 25 u, melted the middle of the stack at 5000 K, held it at 3200 K for 4.5 ps, cooled it to 1400 K in 9 ps and then to 100 K, and relaxed it. r²SCAN at 500 eV (PAW, Γ point, dipole correction) then relaxed it for up to 12 steps, towards 0.12 eV/Å. Atoms tagged 0 stayed where the potentials put them, and those tagged 2 moved as one body. The undoped stacks' and crystalline oxides' values were calculated beforehand in the DFT code, with the same PAW files. A threshold shift is the vacuum step of a blank, which is the same stack with a layer of HfO₂, less this stack's.", "check_against_measurements": "This method missed its check: for six elements, differences between mean shifts were 0.32 V off, where 0.25 was allowed and predicting no change gives 0.44. That supports a large change's direction, and not its size. The other quantities are unchecked. No measured shift was compared for Be. No measured shift was compared for Li.", "limits": "There is no silicon channel, gate metal or fixed charge, and the layer was put at the interface by hand. The potentials have no explicit long-range electrostatics. PET-MAD's energies favour large dipoles more than r²SCAN's do, so it probably exaggerates differences between layers. The slab's free faces can set its gap. The melt's height is fixed by an assumed volume for each oxide, which the added thickness mostly repeats.", "note": "This is one small glass. Its step scatters from glass to glass by 0.6 to 1.2 V, depending on the layer, so only the mean of many is a prediction. A state's shares are as the DFT code divides it among the atoms, and another division would give other shares.", "zero_of_the_shifts": "The blank only adds HfO₂ to HfO₂, which should shift nothing, yet its vacuum step lies 0.26 ± 0.05 V from that of the stack with no layer, for an unknown cause. So the zero of these shifts is unsure by about that much, and those from the blank were mostly more negative than the measured ones. This layer's mean shift is negative from the blank and positive from the stack with no layer, so the calculation doesn't show which way it moves a threshold.", "threshold_shift_of_all_cells_V": {"mean": -0.21, "standard_error": 0.079, "cells": 128, "mean_from_the_stack_with_no_layer": 0.055}, "r2SCAN": {"vacuum_step_hafnia_less_silica_eV": -2.848, "slab_gap_eV": 3.157, "highest_filled_state_shares": {"Si": 0.04, "O": 0.94, "Hf": 0.0, "Be": 0.02, "Li": 0.0}, "lowest_empty_state_shares": {"Si": 0.0, "O": 0.39, "Hf": 0.61, "Be": 0.0, "Li": 0.0}, "threshold_shift_V": 1.339, "largest_force_left_eV_per_angstrom": 0.103, "dopants": {"Be": {"effective_coordination_number": 2.9, "oxygen_bond_angstrom": 1.562, "share_of_its_oxygens_on_Si": 0.67, "share_of_its_oxygens_on_Hf": 0.44}, "Li": {"effective_coordination_number": 3.1, "oxygen_bond_angstrom": 2.013, "share_of_its_oxygens_on_Si": 1.0, "share_of_its_oxygens_on_Hf": 0.14}}, "Si_O_Si_bridges": 39, "oxygens_on_one_Si": 18, "O_O_bonds": 0}, "structure_from_the_learned_potentials": {"cell_angstrom": [10.5, 10.5, 28.0], "elements": "Si O O O O O O Si O Si O O Si O Si Si O O O O O O O Si O Si Si Si O Si O O Si O Si O O O Si Si O O O O O O Si Si O O O O O O Si Si O O O O O Si Si O O O O Si O Si O Si O Hf Hf O Hf Hf Hf O O Hf Hf O O Hf Hf O Hf O O O O O O O Hf O Hf Hf O O O Hf O O O O O O Hf O O Hf O O O Hf O O O Hf O O O Hf O Hf O O O O O O O Hf Hf O Hf Hf O O O O O Be O Be O Be Li Li O Be O O Be O Be", "tags": "000101010101000101100110101010011100000101101001111000110010110010111110122221212221221211212122211112212211221111111222222112211121212112212111111111111111111", "positions_angstrom": [[4.192, 7.309, 6.573], [10.113, 2.678, 7.249], [5.676, 0.878, 5.451], [4.28, 4.424, 12.167], [7.445, 2.252, 6.957], [4.302, 7.152, 12.537], [2.158, 2.069, 6.728], [4.094, 6.737, 14.181], [2.629, 6.923, 6.346], [9.885, 0.68, 15.503], [1.363, 6.406, 8.674], [2.348, 6.126, 11.117], [7.486, 5.762, 8.908], [6.693, 7.176, 8.794], [5.198, 10.013, 6.27], [8.587, 0.261, 10.106], [8.448, 8.192, 6.707], [7.852, 5.342, 10.448], [0.421, 7.98, 14.961], [10.499, 6.681, 6.306], [5.989, 3.708, 5.583], [3.754, 1.989, 11.411], [1.11, 8.392, 10.06], [3.377, 1.341, 7.523], [0.627, 8.717, 12.536], [1.363, 6.176, 7.046], [0.851, 9.542, 11.133], [5.959, 2.256, 6.333], [6.004, 9.946, 16.544], [1.162, 3.162, 7.409], [6.44, 9.789, 7.291], [9.248, 5.294, 12.867], [1.187, 6.795, 10.183], [10.041, 10.445, 10.801], [8.837, 1.728, 7.554], [5.156, 6.067, 6.214], [8.263, 9.516, 9.11], [6.666, 4.734, 7.953], [5.213, 7.354, 9.411], [9.288, 5.121, 11.208], [4.788, 8.552, 5.667], [5.968, 2.158, 12.499], [4.802, 5.962, 10.162], [4.737, 2.256, 7.433], [5.347, 9.932, 12.619], [1.644, 3.34, 8.965], [6.424, 5.077, 6.359], [6.452, 0.582, 12.552], [7.551, 0.436, 11.333], [0.604, 1.726, 15.539], [9.949, 3.75, 10.8], [8.926, 6.031, 8.224], [8.643, 1.626, 9.161], [3.774, 10.405, 6.939], [4.473, 2.833, 12.59], [9.349, 4.334, 14.238], [4.245, 7.67, 8.171], [7.83, 5.786, 5.859], [5.128, 8.54, 10.442], [1.404, 4.589, 6.723], [2.048, 10.085, 14.415], [0.713, 9.294, 14.063], [8.938, 6.659, 6.714], [8.978, 0.225, 6.942], [9.531, 3.825, 17.21], [2.813, 1.052, 9.021], [10.293, 6.382, 10.915], [2.534, 1.31, 10.621], [1.212, 2.094, 11.1], [3.907, 5.836, 11.495], [8.247, 4.978, 15.26], [8.029, 9.513, 7.499], [2.481, 9.308, 16.926], [9.556, 1.576, 22.122], [4.308, 9.409, 21.021], [0.81, 7.97, 22.546], [6.057, 1.574, 22.123], [0.91, 3.157, 16.832], [9.556, 6.825, 22.121], [4.38, 9.896, 18.754], [2.558, 8.293, 20.729], [7.806, 9.412, 21.024], [2.558, 6.822, 22.118], [7.163, 0.483, 14.047], [0.804, 5.53, 22.488], [0.807, 4.159, 21.02], [9.67, 5.51, 18.424], [7.802, 5.532, 22.495], [2.4, 0.27, 18.37], [0.759, 9.6, 18.89], [7.808, 2.724, 22.548], [10.052, 10.019, 16.697], [6.058, 3.045, 20.733], [7.966, 1.755, 18.503], [7.808, 7.974, 22.549], [4.307, 7.971, 22.547], [7.806, 4.162, 21.022], [9.25, 6.981, 17.163], [7.039, 6.582, 15.496], [4.511, 2.891, 16.059], [5.604, 2.126, 17.683], [2.557, 3.042, 20.728], [4.305, 2.721, 22.547], [4.55, 8.51, 17.013], [7.802, 0.283, 22.497], [9.545, 0.323, 20.537], [9.947, 10.361, 14.119], [4.141, 8.032, 15.16], [0.81, 2.721, 22.546], [2.553, 0.318, 20.536], [2.474, 5.585, 18.325], [6.249, 7.254, 17.233], [4.207, 4.49, 18.97], [5.738, 5.683, 18.462], [5.448, 5.927, 14.533], [3.998, 6.978, 18.253], [8.913, 2.826, 13.835], [0.808, 9.409, 21.02], [9.556, 8.297, 20.733], [6.052, 0.322, 20.537], [0.804, 0.28, 22.49], [4.307, 4.16, 21.02], [2.554, 5.568, 20.535], [0.83, 1.614, 18.228], [2.78, 3.961, 16.781], [6.058, 6.822, 22.122], [6.051, 5.571, 20.535], [6.27, 0.406, 18.361], [3.199, 1.187, 16.606], [1.607, 6.279, 16.559], [4.308, 0.28, 22.492], [7.905, 9.702, 18.877], [6.058, 8.296, 20.733], [8.533, 1.429, 15.992], [9.545, 5.572, 20.536], [7.506, 3.194, 17.045], [9.511, 0.437, 18.484], [9.557, 3.047, 20.733], [2.557, 1.573, 22.12], [0.491, 8.0, 17.054], [4.307, 5.529, 22.491], [0.811, 6.854, 18.764], [7.686, 4.741, 18.768], [0.894, 4.292, 18.817], [2.242, 10.327, 11.252], [0.745, 3.181, 10.172], [3.987, 2.724, 14.143], [7.664, 1.935, 14.595], [0.382, 4.536, 14.891], [6.827, 9.75, 15.055], [10.112, 2.217, 12.19], [0.045, 6.893, 12.992], [2.71, 5.941, 14.18], [1.582, 5.621, 15.139], [5.87, 4.554, 16.851], [6.493, 2.699, 15.351], [2.619, 10.491, 15.717], [7.29, 8.326, 14.775], [4.913, 8.701, 11.89]]}, "structure_after_r2SCAN": {"cell_angstrom": [10.5, 10.5, 28.0], "elements": "Si O O O O O O Si O Si O O Si O Si Si O O O O O O O Si O Si Si Si O Si O O Si O Si O O O Si Si O O O O O O Si Si O O O O O O Si Si O O O O O Si Si O O O O Si O Si O Si O Hf Hf O Hf Hf Hf O O Hf Hf O O Hf Hf O Hf O O O O O O O Hf O Hf Hf O O O Hf O O O O O O Hf O O Hf O O O Hf O O O Hf O O O Hf O Hf O O O O O O O Hf Hf O Hf Hf O O O O O Be O Be O Be Li Li O Be O O Be O Be", "tags": "000101010101000101100110101010011100000101101001111000110010110010111110122221212221221211212122211112212211221111111222222112211121212112212111111111111111111", "positions_angstrom": [[4.192, 7.309, 6.573], [10.113, 2.678, 7.249], [5.676, 0.878, 5.451], [4.317, 4.497, 12.177], [7.445, 2.252, 6.957], [4.331, 7.226, 12.498], [2.158, 2.069, 6.728], [4.247, 6.869, 14.151], [2.629, 6.923, 6.346], [9.909, 0.84, 15.374], [1.363, 6.406, 8.674], [2.336, 6.161, 11.144], [7.486, 5.762, 8.908], [6.693, 7.176, 8.794], [5.198, 10.013, 6.27], [8.618, 0.264, 10.081], [8.448, 8.192, 6.707], [7.85, 5.359, 10.454], [0.424, 8.151, 14.86], [10.499, 6.681, 6.306], [5.989, 3.708, 5.583], [3.782, 2.082, 11.335], [1.218, 8.432, 10.013], [3.377, 1.341, 7.523], [0.631, 8.805, 12.456], [1.363, 6.176, 7.046], [0.918, 9.601, 11.05], [5.959, 2.256, 6.333], [6.013, 10.142, 16.421], [1.162, 3.162, 7.409], [6.44, 9.789, 7.291], [9.227, 5.429, 12.837], [1.209, 6.838, 10.169], [10.105, 10.476, 10.697], [8.837, 1.728, 7.554], [5.156, 6.067, 6.214], [8.263, 9.516, 9.11], [6.666, 4.734, 7.953], [5.213, 7.354, 9.411], [9.302, 5.207, 11.182], [4.788, 8.552, 5.667], [6.0, 2.225, 12.41], [4.78, 5.975, 10.152], [4.737, 2.256, 7.433], [5.408, 9.988, 12.597], [1.644, 3.34, 8.965], [6.424, 5.077, 6.359], [6.493, 0.654, 12.503], [7.619, 0.456, 11.332], [0.638, 1.872, 15.433], [10.011, 3.846, 10.834], [8.926, 6.031, 8.224], [8.643, 1.626, 9.161], [3.774, 10.405, 6.939], [4.507, 2.896, 12.519], [9.371, 4.454, 14.18], [4.245, 7.67, 8.171], [7.83, 5.786, 5.859], [5.149, 8.566, 10.416], [1.404, 4.589, 6.723], [2.074, 10.238, 14.282], [0.739, 9.451, 13.945], [8.938, 6.659, 6.714], [8.978, 0.225, 6.942], [9.56, 3.97, 17.133], [2.813, 1.052, 9.021], [10.275, 6.495, 10.88], [2.549, 1.365, 10.602], [1.233, 2.138, 11.121], [3.906, 5.893, 11.496], [8.284, 5.07, 15.236], [8.029, 9.513, 7.499], [2.456, 9.487, 16.795], [9.55, 1.807, 21.974], [4.302, 9.641, 20.873], [0.804, 8.202, 22.397], [6.051, 1.806, 21.974], [0.924, 3.338, 16.691], [9.55, 7.057, 21.973], [4.374, 10.088, 18.629], [2.552, 8.524, 20.58], [7.8, 9.644, 20.876], [2.552, 7.054, 21.97], [7.206, 0.64, 13.998], [0.798, 5.761, 22.34], [0.801, 4.39, 20.871], [9.681, 5.699, 18.269], [7.796, 5.763, 22.346], [2.382, 0.456, 18.236], [0.74, 9.81, 18.758], [7.802, 2.956, 22.4], [10.076, 10.176, 16.565], [6.052, 3.276, 20.585], [7.932, 1.979, 18.412], [7.803, 8.205, 22.401], [4.301, 8.202, 22.399], [7.8, 4.393, 20.874], [9.186, 7.142, 16.979], [7.288, 6.86, 15.517], [4.514, 3.055, 15.952], [5.579, 2.313, 17.574], [2.552, 3.274, 20.579], [4.299, 2.953, 22.399], [4.554, 8.707, 16.883], [7.796, 0.514, 22.349], [9.539, 0.554, 20.389], [9.984, 10.538, 13.981], [4.158, 8.222, 15.048], [0.804, 2.952, 22.398], [2.547, 0.55, 20.388], [2.468, 5.775, 18.187], [6.261, 7.483, 17.148], [4.191, 4.692, 18.837], [5.721, 5.885, 18.313], [5.69, 6.24, 14.502], [3.977, 7.162, 18.081], [8.941, 2.942, 13.788], [0.802, 9.64, 20.872], [9.55, 8.528, 20.585], [6.047, 0.553, 20.389], [0.798, 0.511, 22.341], [4.301, 4.391, 20.872], [2.548, 5.799, 20.387], [0.825, 1.809, 18.108], [2.792, 4.145, 16.663], [6.052, 7.054, 21.973], [6.045, 5.802, 20.387], [6.265, 0.61, 18.233], [3.195, 1.358, 16.492], [1.5, 6.39, 16.454], [4.302, 0.511, 22.344], [7.914, 9.918, 18.73], [6.052, 8.527, 20.585], [8.579, 1.569, 15.963], [9.539, 5.803, 20.388], [7.513, 3.413, 16.925], [9.491, 0.679, 18.312], [9.551, 3.278, 20.585], [2.552, 1.804, 21.972], [0.476, 8.198, 16.919], [4.301, 5.76, 22.343], [0.769, 7.075, 18.626], [7.692, 4.971, 18.618], [0.905, 4.496, 18.706], [2.295, 10.385, 11.252], [0.773, 3.23, 10.187], [4.007, 2.753, 14.062], [7.674, 2.095, 14.508], [0.423, 4.643, 14.788], [6.894, 9.946, 15.015], [10.146, 2.287, 12.177], [-0.206, 7.139, 12.876], [2.93, 5.966, 14.266], [1.663, 5.707, 15.054], [5.861, 4.731, 16.743], [6.516, 2.854, 15.257], [2.608, 10.676, 15.589], [7.509, 8.572, 14.76], [4.95, 8.765, 11.852]]}, "run_times": ["melt and quench of 2 cells with the learned potential PET-MAD, 64 runs (159 atoms): 2,230 to 5,603 s each on 4 vCPUs (AMD EPYC, Intel Xeon).", "r²SCAN relaxation, 128 runs (159 atoms): 107 to 1,411 s each on 16 vCPUs (AMD EPYC, Intel Xeon).", "HSE06 single point, 4 runs (159 atoms): 487 to 757 s each on 16 vCPUs (AMD EPYC, Intel Xeon)."]}